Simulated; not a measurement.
{"formula": "La2SI2", "space_group": "R-3m", "property": "relaxed structure and formation energy", "method": {"name": "r²SCAN+rVV10", "program": "dft", "known_error": "On layered crystals in our tests, it missed measured formation enthalpies by 0.08 eV per atom and volumes by 1.9% on average. Its competing phases and elements may have used any of our builds. Put on one zero, their energies agreed within 0.13 meV per atom in nine of ten, but about one magnetic run in fifty ended in another state."}, "notes": ["The values with spin–orbit coupling rest on a further run, with no atom moved. All the others leave it out.", "The hull is built from a list of measured and predicted phases of these elements, in the same method. Most of those were relaxed by a learned potential and then loosely by DFT, which in a few left the potential's cell as it was.", "Our list of phases has no other structure of this formula, so none was compared."], "caution": "Some of these results are doubtful; see the notes after them.", "structure": {"cell": {"a": 4.282, "c": 32.167}, "sites": [["La", "6c", 0, 0, 0.3807], ["S", "3a", 0, 0, 0], ["I", "6c", 0, 0, 0.2194]], "relaxed_in": "r²SCAN+rVV10", "before_relaxation": {"source": "a calculated one, made by putting other elements into a structure from the Materials Project or the Crystallography Open Database and relaxing it with the learned potential PET-OMat", "space_group": "R-3m", "cell": {"a": 4.305, "c": 34.93}, "sites": [["La", "6c", 0, 0, 0.3773], ["S", "3a", 0, 0, 0], ["I", "6c", 0, 0, 0.2283]]}}, "values": {"formation_energy_eV_per_atom": -2.021, "energy_above_hull_meV_per_atom": 0, "cohesive_energy_eV_per_atom": 4.91, "band_gap_eV": 0.0, "states_at_fermi_level_per_eV_per_atom": 0.28, "unenhanced_sommerfeld_coefficient_mJ_per_K2_per_mol_of_atoms": 0.66, "density_g_per_cm3": 5.5, "volume_Å3_per_atom": 34.05, "magnetic_order": "none", "formation_energy_with_spin_orbit_eV_per_atom": -2.012, "band_gap_with_spin_orbit_eV": 0.0, "states_at_fermi_level_with_spin_orbit_per_eV_per_atom": 0.28, "dimensions_of_bonding": 2, "is_polar": false, "nearest_neighbours_Å": {"La–S": 2.9, "La–I": 3.27}, "neighbours": {"La": "3 S at 2.90 Å, 3 I at 3.27 Å and 3 La at 3.93 Å [LaS₃I₃ octahedron, angles 82 to 95°]", "S": "6 La at 2.90 Å", "I": "3 La at 3.27 Å"}, "lowest_mixture_of_other_formulas": [{"formula": "La4SI5", "space_group": "C2/m", "share_of_atoms": 0.4, "formation_energy_eV_per_atom": -1.772, "structure_is_from": "Alexandria"}, {"formula": "LaS", "space_group": "Fm-3m", "share_of_atoms": 0.32, "formation_energy_eV_per_atom": -2.466, "structure_is_from": "the Materials Project"}, {"formula": "La2I5", "space_group": "P2_1/m", "share_of_atoms": 0.28, "formation_energy_eV_per_atom": -1.727, "structure_is_from": "the Materials Project"}], "energy_above_that_mixture_meV_per_atom": -39}, "notes_on_the_results": {"notes": ["DFT reaches this structure both by itself and after a learned potential has taken the relaxation's first steps. No distortion of lower symmetry was looked for, except any that an order of spins or orbitals brings, so the crystal may be unstable against one.", "The states at the Fermi level are averaged over about 0.1 eV. Its bands overlap so little that this average may be what gives it most of them, so they and the Sommerfeld coefficient are only rough.", "Through its 3 S and 3 I, La shares edges with 9 La, and corners with 3 La (La–S–La 180°).", "The strongest bonds, judged by their lengths, form layers, and the shortest contact between those is I–I at 4.20 Å.", "The formation energy is relative to double hcp La, orthorhombic S₈ and solid I₂.", "The relaxed crystal is itself among the listed phases, one built by analogy with a form of La₂TeI₂.", "No lower state came from starting with parallel spins.", "It has no gap, as the valence and conduction bands overlap, by at least 0.20 eV.", "With spin–orbit coupling it has no gap, as the valence and conduction bands overlap by at least 0.19 eV. Without it there is none, as they overlap by at least 0.20 eV. The two overlaps come from different k-points, so a change in them needn't all be the coupling's."]}, "run_times": {"relaxation_and_ground_state": ["r²SCAN+rVV10 single point, 5 runs (5 atoms): from 4 s (64 k-points, spin-polarised) to 10 s (242 k-points, spin-polarised, light settings) on 4 vCPUs, summing to 37 s.", "r²SCAN+rVV10 relaxation, 3 runs (5 atoms): from 5 s (100 k-points, 2 steps) to 23 s (338 k-points, 6 steps) on 4 vCPUs, summing to 35 s.", "r²SCAN+rVV10 relaxation (5 atoms, 675 k-points, 5 steps): 4 s on one H100 GPU.", "r²SCAN+rVV10 single point with band energies, 3 runs (5 atoms, 338 k-points): from 12 s (bands at 26 k-points) to 43 s (bands at 526 k-points) on 4 vCPUs (Intel Xeon), summing to 79 s.", "r²SCAN+rVV10 single point with density of states (5 atoms, 121 k-points, 968-point k-mesh for the density of states): 12 s on 4 vCPUs (Intel Xeon 6975P-C).", "r²SCAN+rVV10+SOC single point with density of states (5 atoms, 121 k-points, 968-point k-mesh for the density of states): 28 s on 4 vCPUs (Intel Xeon 6975P-C).", "r²SCAN+rVV10+SOC single point with band energies (5 atoms, 121 k-points, bands at 11 k-points): 7 s on 16 vCPUs (AMD EPYC).", "Together these used 15 vCPU-minutes and 4 s of an H100."]}}